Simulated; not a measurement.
{"formula": "InAlO3", "space_group": "P6_3/mmc", "property": "phonon spectrum", "method": {"name": "harmonic phonons by finite displacements in r²SCAN", "program": "The DFT code for the forces and phonopy 4.13 for the interpolation, with our own scripts for the force constants and sums", "known_error": "In our tests of r²SCAN on insulators without moments, the highest optical frequency at Γ, without any longitudinal shift, was typically 1.3% from the measured one (91 crystals) and the entropy at 298 K 1.2% (62), with nine in ten within about 6 and 4%, but one soft polar mode was 30% too low."}, "notes": ["The force constants are from frozen waves at 8 distinct wavevectors, on a superlattice that is at least 13 Å across.", "The LO–TO splitting is from Born charges and ε∞ found by perturbation theory with r²SCAN.", "The sums over the modes are given whether or not the crystal survives to each temperature, and leave out anharmonicity and thermal expansion.", "An instability between the calculated wavevectors could be missed, as could a weak one to a uniform strain.", "The Debye temperature is that of a Debye spectrum with the same mean frequency, and can lie far from the usual one, which rests on the sound waves.", "The dispersion's lines are in the reciprocal axes of the conventional cell, and run from Γ up to the wave that doubles the primitive cell. A point with * is interpolated, which is least sure for the lowest branches, and can make a real mode imaginary. At ζ = 0 the longitudinal modes have their shift for that direction.", "The remaining notes are on the crystal's structure and ground state.", "The gap in r²SCAN is typically 20 to 30% too narrow, by our tests."], "structure": {"cell": {"a": 3.251, "c": 11.871}, "sites": [["In", "2a", 0, 0, 0], ["Al", "2c", "1/3", "2/3", 0.25], ["O", "2b", 0, 0, 0.25], ["O", "4f", "1/3", "2/3", 0.0917]], "relaxed_in": "r²SCAN", "starting_structure": "a calculated one from the Materials Project"}, "values": {"has_imaginary_modes": false, "highest_frequency_cm-1": 783, "optical_frequencies_at_gamma_cm-1": [96, 96, 164, 166, 166, 193, 193, 251, 256, 397, 397, 406, 406, 411, 411, 418, 418, 500, 569, 569, 570, 570, 580, 611, 675, 679, 783], "frequencies_at_zone_boundary_cm-1": {"A": [62, 62, 62, 62, 103, 103, 183, 183, 183, 183, 289, 289, 401, 401, 401, 401, 416, 416, 416, 416, 570, 570, 570, 570, 583, 583, 677, 677, 782, 782], "M": [86, 107, 132, 146, 229, 245, 272, 288, 297, 326, 389, 399, 404, 406, 417, 423, 446, 457, 487, 496, 514, 548, 558, 563, 595, 602, 607, 632, 669, 671], "L": [96, 96, 138, 138, 248, 248, 266, 266, 309, 309, 398, 398, 407, 407, 444, 444, 452, 452, 453, 453, 555, 555, 561, 561, 583, 583, 626, 626, 670, 670]}, "dispersion_cm-1": {"(ζ, 0, 0)": {"ζ = 0": [0, 0, 0, 96, 96, 164, 166, 166, 193, 196, 251, 256, 397, 397, 407, 407, 411, 411, 418, 500, 504, 569, 569, 570, 580, 611, 675, 679, 724, 783], "ζ = 1/4": [96, 97, 125, 129, 154, 190, 211, 241, 259, 296, 315, 343, 387, 400, 402, 423, 439, 440, 455, 493, 498, 512, 564, 566, 574, 599, 625, 693, 724, 730], "ζ = 1/2": [86, 107, 132, 146, 229, 245, 272, 288, 297, 326, 389, 399, 404, 406, 417, 423, 446, 457, 487, 496, 514, 548, 558, 563, 595, 602, 607, 632, 669, 671]}, "(ζ, ζ, 0)": {"ζ = 0": [0, 0, 0, 96, 96, 164, 166, 166, 193, 196, 251, 256, 397, 397, 407, 407, 411, 411, 418, 500, 504, 569, 569, 570, 580, 611, 675, 679, 724, 783], "ζ = 1/3*": [65, 99, 207, 207, 226, 226, 314, 340, 340, 345, 378, 378, 409, 421, 421, 449, 449, 454, 473, 473, 516, 546, 556, 567, 600, 600, 609, 609, 657, 657], "ζ = 1/2": [86, 107, 132, 146, 229, 245, 272, 288, 297, 326, 389, 399, 404, 406, 417, 423, 446, 457, 487, 496, 514, 548, 558, 563, 595, 602, 607, 632, 669, 671]}, "(0, 0, ζ)": {"ζ = 0": [0, 0, 0, 96, 96, 164, 166, 166, 193, 193, 256, 309, 397, 397, 407, 407, 411, 411, 418, 418, 569, 569, 570, 570, 580, 585, 675, 679, 780, 783], "ζ = 1/4*": [32, 32, 53, 86, 86, 145, 172, 172, 191, 191, 268, 304, 398, 398, 404, 404, 413, 413, 418, 418, 569, 569, 570, 570, 581, 585, 676, 679, 780, 783], "ζ = 1/2": [62, 62, 62, 62, 103, 103, 183, 183, 183, 183, 289, 289, 401, 401, 401, 401, 416, 416, 416, 416, 570, 570, 570, 570, 583, 583, 677, 677, 782, 782]}}, "density_of_states": {"bin_width_cm-1": 40, "percent_of_modes": [0, 1, 7, 5, 4, 5, 6, 6, 3, 7, 12, 8, 7, 5, 11, 4, 4, 3, 2, 0]}, "mean_frequency_cm-1": 407, "mean_frequency_by_element_cm-1": {"In": 181, "Al": 420, "O": 478}, "debye_temperature_of_the_mean_frequency_K": 781, "widest_gap_cm-1": 0, "zero_point_energy_meV_per_atom": 75.7, "vibrational_free_energy_meV_per_atom": {"50 K": 76, "100 K": 75, "200 K": 68, "298 K": 56, "600 K": -17, "1000 K": -169}, "vibrational_entropy_J_per_K_mol_atoms": {"50 K": 0.7, "100 K": 3.0, "200 K": 9.3, "298 K": 15.5, "600 K": 30.0, "1000 K": 42.0}, "isochoric_heat_capacity_J_per_K_mol_atoms": {"50 K": 1.8, "100 K": 5.4, "200 K": 13.2, "298 K": 17.9, "600 K": 22.8, "1000 K": 24.1}, "isochoric_specific_heat_at_298_K_J_per_g_K": 0.472, "mean_on_site_force_constant_N_per_m": {"In": 293, "Al": 313, "O": 234}, "rms_displacement_along_one_axis_at_298_K_Å": {"In": 0.063, "Al": 0.058, "O": 0.067}, "rms_displacement_along_one_axis_at_0_K_Å": {"In": 0.032, "Al": 0.042, "O": 0.051}, "rms_displacement_by_axis_at_298_K_Å": {"In": {"c": 0.078, "perpendicular to c": 0.054}, "Al": {"c": 0.057, "perpendicular to c": 0.058}, "O": {"c": 0.065, "perpendicular to c": 0.068}}}, "ground_state": {"method": "r²SCAN", "program": "dft", "energy_above_hull_meV_per_atom": 32, "magnetic_order": "none"}, "notes_on_the_results": {"notes": ["The optical frequencies at Γ are without the shift of the longitudinal modes, which takes none above the highest.", "The zone's boundary is listed only where a wave doubles the cell. The softest mode there has 68% of its kinetic energy on In, 21% on O and 11% on Al, and moves the atoms mostly perpendicular to c. In moves furthest.", "The spectrum has no gap wider than 6 cm⁻¹.", "The remaining notes are on the crystal's structure and ground state.", "An estimate puts this formula's other structure higher. It rests on a stored DFT result in the DFT code's r²SCAN+rVV10, shifted by a fit to the scale of the DFT code's r²SCAN. Only the shift depends on a structure that a learned potential relaxed."]}, "run_times": {"this_property": ["r²SCAN single point, 9 runs (10 atoms, 256 k-points): 8 to 24 s each on 4 vCPUs (AMD EPYC), summing to 3.0 min.", "r²SCAN single point, 33 runs: from 10 s (20 atoms, 128 k-points) to 30 s (40 atoms, 64 k-points) on 16 vCPUs (AMD EPYC), summing to 11 min.", "r²SCAN DFPT permittivity and Born charges with their ground state (10 atoms, 98 k-points, further k-points of its own for the field's response): 10 s on 4 vCPUs (AMD EPYC 9R45).", "phonopy, phonon spectrum and thermal properties from given force constants (10 atoms): 2 s on 4 vCPUs (Intel Xeon).", "phonopy, phonon density of states from given force constants (10 atoms): 2 s on 4 vCPUs (Intel Xeon).", "phonopy, phonon dispersion from given force constants (10 atoms): 1 s on 4 vCPUs (Intel Xeon).", "Together these used 3.2 vCPU-hours."]}}